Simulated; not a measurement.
{"formula": "Cr2IrB2", "space_group": "Immm", "property": "altermagnetism and spin splitting", "method": {"name": "r²SCAN", "program": "dft", "known_error": "Its classing of a given order agreed with a second analysis for all 137 antiferromagnets in our tests, so it is as sure as the calculated order and structure."}, "notes": ["The values leave out spin–orbit coupling.", "The remaining notes are on the crystal's structure and ground state.", "r²SCAN puts the magnetic metals Cr, Fe and Co too low in energy beside many of their compounds, so one that has been made can seem unstable, most of all where that element is among its competing phases.", "r²SCAN can give a metal moments that are too large, or that the real one lacks, and can choose the wrong order.", "r²SCAN's large moments on Cr made several metals' volumes over 5% too large in our tests."], "values": {"is_altermagnet": false, "largest_spin_moment_within_a_sphere_μB": 2.56}, "structure": {"cell": {"a": 3.355, "b": 4.532, "c": 6.952}, "sites": [["Cr", "4i", 0, 0, 0.2966], ["Ir", "2b", 0, 0.5, 0.5], ["B", "4g", 0, 0.3079, 0]], "relaxed_in": "r²SCAN", "starting_structure": "a guess, made by putting other elements into a known structure and scaling its cell"}, "ground_state": {"method": "r²SCAN", "program": "dft", "energy_above_hull_meV_per_atom": 100, "magnetic_order": "antiferromagnetic"}, "notes_on_the_results": {"notes": ["In the calculated order, spins are parallel out to 2.83 Å, and opposed in all of the Cr–Cr pairs at 2.89 Å and in none at 3.35 Å. The real crystal's pattern can be another.", "It isn't an altermagnet, since a translation takes one spin's atoms to the other's, which makes the two spins' bands the same at every k-point. None of the orders that were searched is one.", "The remaining notes are on the crystal's structure and ground state.", "Another structure of this formula, one from the Materials Project in space group Cmcm, lies 98 meV per atom below the crystal."]}}